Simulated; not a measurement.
{"formula": "Cs2HfI6", "space_group": "Fm-3m", "property": "Seebeck coefficient against doping and temperature", "of": {"carriers": "electrons"}, "method": {"name": "Boltzmann equation at a constant relaxation time, on HSE06's bands with spin–orbit coupling, as our own script fitted them to its levels and r²SCAN's", "program": "The DFT code and BoltzTraP2 26.3.1", "known_error": "In our only tests with gaps over 1 eV in r²SCAN, on three oxides and TiCoSb, whose gaps reach 2.2 eV, it fell short of all 14 measured coefficients, typically by a third."}, "notes": ["BoltzTraP2 interpolated the bands from 50 k-points that symmetry leaves distinct, and misses further points near the edges by about 1 meV.", "Each mass is that of one parabolic band with as many electrons and the same conductivity or Seebeck coefficient.", "While one sign of carrier conducts, the coefficient depends on how the relaxation time changes with energy, and not on its length. The second set of values has scattering in proportion to the density of states, which in doped crystals missed measurements by more, nearly always falling short, and sometimes had the wrong sign.", "The highest power factor is sought among the dopings of 10¹⁷ to 10²¹ per cm³ that give the coefficient the carriers' own sign, and leave the Fermi level within 0.5 eV of the gap.", "Doping only moves the Fermi level in the static crystal's bands, which is crude at 10²¹ per cm³. Phonon drag and polarons are left out, and whether the crystal can be so doped or so heated isn't calculated.", "The remaining notes are on the crystal's structure and ground state.", "The gap of a halide in r²SCAN+rVV10 is typically 25 to 35% too narrow, by our tests.", "With spin–orbit coupling a gap in r²SCAN+rVV10 is usually too narrow, so it needn't be nearer the real one than the gap without."], "structure": {"cell": {"a": 11.579}, "sites": [["Cs", "8c", 0.25, 0.25, 0.25], ["Hf", "4a", 0, 0, 0], ["I", "24e", 0.2456, 0, 0]], "relaxed_in": "r²SCAN+rVV10", "starting_structure": "a measured one from the Crystallography Open Database"}, "values": {"net_doping_per_cm3": [1e+18, 1e+19, 1e+20, 1e+21], "seebeck_coefficient_microvolt_per_K": {"300 K": [-670, -472, -276, -90], "600 K": [-728, -529, -331, -132], "900 K": [-755, -557, -358, -157]}, "seebeck_coefficient_with_scattering_by_density_of_states_microvolt_per_K": {"300 K": [-597, -401, -218, -68], "600 K": [-691, -493, -297, -107], "900 K": [-732, -533, -335, -140]}, "conductivity_over_relaxation_time_1e18_per_ohm_m_s": {"300 K": [0.019, 0.19, 1.9, 17], "600 K": [0.016, 0.16, 1.5, 13], "900 K": [0.012, 0.12, 1.2, 11]}, "fermi_level_above_the_conduction_band_bottom_eV": {"300 K": [-0.13, -0.07, -0.01, 0.08], "600 K": [-0.32, -0.21, -0.08, 0.06], "900 K": [-0.54, -0.36, -0.18, 0.02]}, "conductivity_mass_in_electron_masses": {"300 K": [1.4, 1.4, 1.5, 1.7], "600 K": [1.8, 1.8, 1.8, 2.1], "900 K": [2.3, 2.3, 2.3, 2.7]}, "seebeck_mass_in_electron_masses": {"300 K": [3.9, 3.9, 3.9, 3.2], "600 K": [3.1, 3.1, 3.0, 2.5], "900 K": [2.5, 2.5, 2.5, 2.2]}, "highest_power_factor_over_relaxation_time_1e10_W_per_m_K2_s": {"300 K": 20, "600 K": 27, "900 K": 28}, "doping_at_that_power_factor_per_cm3": {"300 K": 4e+20, "600 K": 5e+20, "900 K": 7e+20}, "seebeck_coefficient_at_that_power_factor_microvolt_per_K": {"300 K": -172, "600 K": -188, "900 K": -195}, "gap_of_these_bands_eV": 2.78}, "ground_state": {"method": "r²SCAN+rVV10", "program": "dft", "energy_above_hull_meV_per_atom": 0, "magnetic_order": "none"}, "notes_on_the_results": {"notes": ["The bands are r²SCAN's, corrected by a fit to HSE06's own levels at 33 k-points. Near the edges the fit misses a point that is left out of it by about 4 meV, on average.", "The bands have a gap of 2.78 eV, against a gap of 2.20 eV in r²SCAN with spin–orbit coupling.", "Within 0.3 eV of their bottom, the conduction bands have minima at Γ (one valley, shared by 2 bands) and at Γ (one valley, 0.23 eV higher)."]}, "run_times": {"this_property": ["r²SCAN single point, 2 runs (9 atoms): 8 s (3×3×3 k-mesh) and 10 s (5×5×5 k-mesh) on 4 vCPUs (AMD EPYC).", "r²SCAN single point with band energies, 2 runs (9 atoms, 3×3×3 k-mesh): 11 s (bands at 22 k-points) and 11 s (bands at 15 k-points) on 4 vCPUs (AMD EPYC).", "r²SCAN+SOC single point with band energies, 2 runs (9 atoms, 3×3×3 k-mesh): 12 s (bands at 10 k-points) and 26 s (bands at 53 k-points) on 16 vCPUs (AMD EPYC).", "r²SCAN+SOC single point with band energies, 3 runs (9 atoms, 3×3×3 k-mesh): from 15 s (bands at 3 k-points) to 22 s (bands at 7 k-points) on 4 vCPUs (AMD EPYC), summing to 58 s.", "Gaussian-process model of a hybrid's correction to the bands, 3 runs: 1 s each on 4 vCPUs (AMD EPYC), summing to 3 s.", "HSE06+SOC single point with band energies, 2 runs (9 atoms, 2×2×2 k-mesh, light settings): 1.8 min (bands at 18 k-points) and 2.0 min (bands at 12 k-points) on 16 vCPUs (AMD EPYC).", "BoltzTraP2, band interpolation and Boltzmann transport (9 atoms, 9 bands, 50 irreducible k-points): 4 s on 4 vCPUs (AMD EPYC).", "BoltzTraP2, band interpolation and search for valleys (9 atoms, 9 bands, 50 irreducible k-points): 2 s on 4 vCPUs (AMD EPYC).", "Together these used 79 vCPU-minutes."]}}